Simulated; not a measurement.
{"formula": "Ho3TaO7", "space_group": "C222_1", "property": "electric field gradients and quadrupole couplings", "method": {"name": "r²SCAN", "program": "our DFT code", "known_error": "In our tests on 74 crystals, 83 quadrupole couplings of various elements lay typically 10% from the measured ones, and within 25% four times in five, though small ones can be far off."}, "notes": ["The gradients are for atoms at rest. Vzz is the tensor's principal value of largest size. A coupling is the size of eQVzz/h, for the isotope's tabulated quadrupole moment Q (Stone, IAEA, INDC(NDS)-0833, 2021). A site's number counts its element's sites in the structure's order.", "Spin–orbit coupling is left out, which can move the gradients at and beside Ta. In our tests it moved some heavy elements' by next to nothing, and Bi's in Bi₂Se₃ by over half.", "Any hyperfine field from the 4f moments of Ho is left out.", "The remaining notes are on the crystal's structure and ground state.", "Ho is calculated as trivalent, with its 4f electrons held in the core, so their moment and levels are left out. Its PAW file is pslibrary's, regenerated with an added f projector that was set by agreement with VASP.", "The gap in r²SCAN is usually too narrow, but the 4f levels that are left out, above all Pr's and Tb's, can really lie inside a wide gap, and make the real one narrower still.", "The ground state's values with spin–orbit coupling are our DFT code's without it, plus the changes that VASP finds in r²SCAN, since our DFT code can't add it with our PAW files that hold 4f electrons in the core."], "caution": "Some of these results are doubtful; see the notes after them.", "values": {"sites": {"Ho1": {"Vzz_1e21_V_per_m2": null}, "Ho2": {"Vzz_1e21_V_per_m2": null}, "Ta": {"Vzz_1e21_V_per_m2": 30.2, "asymmetry": 0.02, "isotope": "181Ta", "quadrupole_coupling_size_MHz": 2316, "highest_NQR_line_MHz": 496}, "O1": {"Vzz_1e21_V_per_m2": 0.96, "asymmetry": 0.01, "Vzz_axis": "at 62° to its shortest bond (to Ho)", "isotope": "17O", "quadrupole_coupling_size_MHz": 0.594, "highest_NQR_line_MHz": 0.178}, "O2": {"Vzz_1e21_V_per_m2": -1.13, "asymmetry": 0.72, "Vzz_axis": "at 75° to its shortest bond (to Ta)", "isotope": "17O", "quadrupole_coupling_size_MHz": 0.698, "highest_NQR_line_MHz": 0.194}, "O3": {"Vzz_1e21_V_per_m2": -2.55, "asymmetry": 0.74, "Vzz_axis": "along a", "isotope": "17O", "quadrupole_coupling_size_MHz": 1.58, "highest_NQR_line_MHz": 0.436}, "O4": {"Vzz_1e21_V_per_m2": 2.08, "asymmetry": 0.59, "Vzz_axis": "at 70° to its shortest bond (to Ta)", "isotope": "17O", "quadrupole_coupling_size_MHz": 1.29, "highest_NQR_line_MHz": 0.364}, "O5": {"Vzz_1e21_V_per_m2": 1.35, "asymmetry": 0.36, "Vzz_axis": "at 64° to its shortest bond (to Ta)", "isotope": "17O", "quadrupole_coupling_size_MHz": 0.838, "highest_NQR_line_MHz": 0.246}}}, "structure": {"cell": {"a": 7.48, "b": 10.425, "c": 7.38}, "sites": [["Ho", "4a", 0.0354, 0, 0], ["Ho", "8c", 0.2322, 0.2679, 0.759], ["Ta", "4a", 0.5019, 0, 0], ["O", "4b", 0, 0.1292, 0.25], ["O", "4b", 0, 0.5699, 0.25], ["O", "4b", 0, 0.8607, 0.25], ["O", "8c", 0.1797, 0.371, 0.0448], ["O", "8c", 0.2063, 0.377, 0.4757]], "relaxed_in": "r²SCAN", "starting_structure": "a calculated one from the Materials Project"}, "ground_state": {"method": "r²SCAN", "program": "our DFT code", "energy_above_hull_meV_per_atom": 0, "magnetic_order_without_4f_moments": "none"}, "notes_on_the_results": {"notes": ["In 10²¹ V/m², Vzz comes out as +24.0 (asymmetry 0.65) at Ho1 and −15.9 (asymmetry 0.82) at Ho2. That isn't given as a value, since the 4f electrons are frozen as a round shell, which leaves out their own gradient.", "By Löwdin's projections, O3's p orbital along the axis of Vzz holds 1.69 electrons, and the two across it 1.66 each on average; O4's p orbital along the axis of Vzz holds 1.64 electrons, and the two across it 1.67 each on average; O5's p orbital along the axis of Vzz holds 1.66 electrons, and the two across it 1.67 each on average. These counts move charge from anions to cations, so they compare only between sites with like neighbours, and to about 0.03 electron. In our tests an imbalance of under 0.2 electron followed the gradient poorly.", "Where the asymmetry is near 1, Vzz's sign and axis say little."]}, "run_times": {"this_property": ["Our DFT code, r²SCAN single point with electric field gradients (22 atoms, 128 k-points): 38 s on 4 vCPUs (AMD EPYC).", "Our DFT code, r²SCAN single point (22 atoms, 128 k-points): 70 s on 4 vCPUs (AMD EPYC).", "Together these used 7.2 vCPU-minutes."]}}